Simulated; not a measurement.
{"series": "WCl6* + SiH3* → WCl5* + SiH3Cl*, on the clean faces of conductors", "what_changes": "the face", "about": "These values are gathered from the members' own records, and the series may have further members that aren't given here. A pair of members is compared in the methods that have both. The methods disagree on it if two put it in opposite orders, each by more than any stated margin, and it's otherwise too close to tell if one is within that margin. Signs are counted likewise. A percentage is null where the mean size is within the margin. Agreement between methods doesn't show that they're right.", "quantities": [{"quantity": "the reaction's energy, in eV", "methods_and_checks": ["Plane-wave PAW DFT. rev-vdW-DF2 made the structures and vibrations, from starts that learned potentials proposed, and r²SCAN+rVV10, optB88-vdW and RPBE are single points on those structures. optB88-vdW is close kin to rev-vdW-DF2, so their agreement shows little, and RPBE has no dispersion, so it binds large fragments too weakly. A star marks what is adsorbed. Each fragment is alone in its cell on a clean face, where a film that grows is crowded and rough. Energies are electronic, with no zero-point energy unless they say so. Against 9 binding energies of H, O and small molecules on Ru, Rh and Ir, derived from measurements, the mean absolute error was 0.33 eV (29% of the mean size) in rev-vdW-DF2, 0.49 (43%) in r²SCAN+rVV10, 0.33 (29%) in optB88-vdW and 0.29 (25%) in RPBE. In rev-vdW-DF2, all of them were too strong. RPBE's error is mostly that of NH₃ and two alkanes, which it binds too weakly or not at all. In rev-vdW-DF2, 7 differences between them of over 0.2 eV (0.61 on average) were 25% off, and 100% had the right sign. So rev-vdW-DF2 missed our pass mark (0.2 eV and 25%, with differences under 50% off and 85% right in sign). Trends between faces are barely tested. No measured case had a halogen, a precursor or a large ligand, or was on Mo or a compound. In all 26 whole reactions that were checked against tabulated enthalpies (of metal halides, carbonyls and RuO₄), all four methods put the way from the gaseous precursor to the film too far uphill, by a mean 1.6 to 1.9 eV a molecule (47% to 57% of the mean size). Their spread doesn't show this error, and how it's shared among the steps is unknown."], "members": [{"member": "W(110)", "note": "WCl6* is taken as it lands from the gas, with no full bond from its W to the slab. A form with one may be much lower, and may be the one in which it lands on another face.", "rev-vdW-DF2": -3.15, "r²SCAN+rVV10": -3.26, "optB88-vdW": -2.92, "RPBE": -2.66}, {"member": "tetragonal WSi₂(112)", "note": "WCl6* is taken as it lands from the gas, with no full bond from its W to the slab. A form with one may be much lower, and may be the one in which it lands on another face. SiH3Cl* is taken as it lands from the gas, with no full bond from its Si to the slab. A form with one may be much lower, and may be the one in which it lands on another face.", "rev-vdW-DF2": -0.33, "r²SCAN+rVV10": -0.21, "optB88-vdW": -0.19, "RPBE": 0.21}], "agreement": {"margin": 0.05, "all methods but RPBE": {"on_each_member's_sign": {"agree": 2, "disagree": 0}, "on_each_pair's_order": {"agree": 1, "disagree": 0}}, "all methods": {"on_each_member's_sign": {"agree": 1, "disagree": 1}, "on_each_pair's_order": {"agree": 1, "disagree": 0}}, "r²SCAN+rVV10 against rev-vdW-DF2": {"on_each_member's_sign": {"agree": 2, "disagree": 0}, "on_each_pair's_order": {"agree": 1, "disagree": 0}, "mean_difference": 0.005, "mean_absolute_difference_as_percent_of_the_mean_size": 6.6, "mean_absolute_difference_in_changes_between_members_as_percent_of_their_mean_size": 8.2}, "optB88-vdW against rev-vdW-DF2": {"on_each_member's_sign": {"agree": 2, "disagree": 0}, "on_each_pair's_order": {"agree": 1, "disagree": 0}, "mean_difference": 0.185, "mean_absolute_difference_as_percent_of_the_mean_size": 10.6, "mean_absolute_difference_in_changes_between_members_as_percent_of_their_mean_size": 3.2}, "RPBE against rev-vdW-DF2": {"on_each_member's_sign": {"agree": 1, "disagree": 1}, "on_each_pair's_order": {"agree": 1, "disagree": 0}, "mean_difference": 0.515, "mean_absolute_difference_as_percent_of_the_mean_size": 29.6, "mean_absolute_difference_in_changes_between_members_as_percent_of_their_mean_size": 1.8}}}, {"quantity": "the barrier, as the rise from the reactants to the highest of them, the top and the products, in eV", "methods_and_checks": ["Plane-wave PAW DFT. rev-vdW-DF2 made the structures and vibrations, from starts that learned potentials proposed, and r²SCAN+rVV10, optB88-vdW and RPBE are single points on those structures. optB88-vdW is close kin to rev-vdW-DF2, so their agreement shows little, and RPBE has no dispersion, so it binds large fragments too weakly. A star marks what is adsorbed. Each fragment is alone in its cell on a clean face, where a film that grows is crowded and rough. Energies are electronic, with no zero-point energy unless they say so. Against 15 barriers of small molecules on Ru, Rh, Ir and NiAl, derived from measurements (three are those of functionals that match molecular beams, one of them RPBE), the mean absolute error was 0.41 eV (46% of the mean size) in rev-vdW-DF2, 0.50 (55%) in r²SCAN+rVV10, 0.35 (39%) in optB88-vdW and 0.16 (18%) in RPBE. On average rev-vdW-DF2 put the 7 from the gas 0.56 eV (77%) too low, the 5 splittings on the surface 0.29 eV (31%) too low and the 3 recombinations 0.28 eV (22%) too high. In rev-vdW-DF2, 29 differences between them of over 0.2 eV (0.87 on average) were 58% off, and 86% had the right sign. So rev-vdW-DF2 missed our pass mark (0.2 eV and 25%, with differences under 50% off and 85% right in sign). RPBE met it. Trends between faces are barely tested. No measured case had a halogen, a precursor or a large ligand, or was on Mo or a silicide. In all 26 whole reactions that were checked against tabulated enthalpies (of metal halides, carbonyls and RuO₄), all four methods put the way from the gaseous precursor to the film too far uphill, by a mean 1.6 to 1.9 eV a molecule (47% to 57% of the mean size). Their spread doesn't show this error, and how it's shared among the steps is unknown."], "members": [{"member": "W(110)", "note": "On the lowest proposed path DFT couldn't converge this step's saddle, so the barrier is only an estimate, which may be too high or too low. Further bonds part past its top. WCl6* is taken as it lands from the gas, with no full bond from its W to the slab. A form with one may be much lower, and may be the one in which it lands on another face. ", "rev-vdW-DF2": 0.42, "r²SCAN+rVV10": 0.33, "optB88-vdW": 0.42, "RPBE": 0.63}, {"member": "tetragonal WSi₂(112)", "note": "On the lowest proposed path DFT found no saddle, and its start relaxed straight to the products. WCl6* is taken as it lands from the gas, with no full bond from its W to the slab. A form with one may be much lower, and may be the one in which it lands on another face. SiH3Cl* is taken as it lands from the gas, with no full bond from its Si to the slab. A form with one may be much lower, and may be the one in which it lands on another face.", "rev-vdW-DF2": 0.17, "r²SCAN+rVV10": 0.11, "optB88-vdW": 0.28, "RPBE": 0.29}], "agreement": {"margin": 0.05, "all methods but RPBE": {"on_each_member's_sign": {"agree": 2, "disagree": 0}, "on_each_pair's_order": {"agree": 1, "disagree": 0}}, "all methods": {"on_each_member's_sign": {"agree": 2, "disagree": 0}, "on_each_pair's_order": {"agree": 1, "disagree": 0}}, "r²SCAN+rVV10 against rev-vdW-DF2": {"on_each_member's_sign": {"agree": 2, "disagree": 0}, "on_each_pair's_order": {"agree": 1, "disagree": 0}, "mean_difference": -0.075, "mean_absolute_difference_as_percent_of_the_mean_size": 25.4, "mean_absolute_difference_in_changes_between_members_as_percent_of_their_mean_size": 12.0}, "optB88-vdW against rev-vdW-DF2": {"on_each_member's_sign": {"agree": 2, "disagree": 0}, "on_each_pair's_order": {"agree": 1, "disagree": 0}, "mean_difference": 0.055, "mean_absolute_difference_as_percent_of_the_mean_size": 18.6, "mean_absolute_difference_in_changes_between_members_as_percent_of_their_mean_size": 44.0}, "RPBE against rev-vdW-DF2": {"on_each_member's_sign": {"agree": 2, "disagree": 0}, "on_each_pair's_order": {"agree": 1, "disagree": 0}, "mean_difference": 0.165, "mean_absolute_difference_as_percent_of_the_mean_size": 55.9, "mean_absolute_difference_in_changes_between_members_as_percent_of_their_mean_size": 36.0}}}]}